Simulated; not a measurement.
{"material": "amorphous Hf₀.₈Y₀.₂O₁.₉ on monolayer WS₂", "family": "amorphous insulators on monolayer channels", "design": {"channel": "WS2", "host": "Hf", "guest": "Y", "share": 0.2, "nitrogen": 0}, "what": "one cell of amorphous Hf₀.₈Y₀.₂O₁.₉", "formula": "Hf24Y6O57", "method": "Quenched from the melt with the learned potential PET-MAD, which also gave the vibrations, and relaxed with its cell in r²SCAN (our DFT code). The gap with vibrations is from one snapshot, so its difference from the gap at rest is noisy. A gap is at Γ. It passes over one filled level for every 20 anions, and up to as many empty ones that are spread over fewer than ten atoms. The optical permittivity is from r²SCAN in VASP.", "check_against_measurements": {"summary": "This method failed its check, against 20 barriers for holes by photoemission on MoS₂ and WS₂ of one or more layers. A change of insulator was 1.31 eV off (root mean square), where 0.5 was allowed and predicting no change gives 1.28. The values were 1.0 eV off, and the worst, one each of TiO₂ and ZnO, 2.5 eV. Three changes of channel on silica were 0.95 eV off, against 0.57. Six conduction edges by internal photoemission were from 0.4 eV too low to 1.4 eV too high. These figures are from before hydrogen was tethered to the anions in the melt. The channel's gap, which the barrier for electrons subtracts, is unchecked, as are the density, the permittivity and the bonds.", "properties": {}}, "caveats": ["By our own rule, a cell is partly crystallised if its cations' strongest Bragg peak is over half a perfect crystal's. Glassy ones have 0.15 to 0.4 of it, and some lie between.", "The hybrid's gaps of these glasses can miss those of real films by about 2 eV either way. Silica's is 9.9 eV against a measured 8.9 (Afanas'ev and Stesmans, 2000)."], "quench_ps": 14.1, "partly_crystallised": true, "density_g_cm3": 8.104, "optical_permittivity_zz": 3.981, "gap_ev": {"r2scan": 4.704, "hse06": 5.76, "dielectric_dependent_pbe0": 6.522, "dielectric_dependent_pbe0_with_vibrations": 6.227}, "cations": {"Hf": {"anions_around": 6.292, "median_bond_angstrom": 2.095}, "Y": {"anions_around": 6.5, "median_bond_angstrom": 2.3}}, "largest_force_left_ev_angstrom": 0.053, "structure_from_learned_potential": {"lattice_angstrom": [[10.538, 0.0, 0.0], [0.0, 10.538, 0.0], [0.0, 0.0, 10.538]], "sites_fractional": [["O", 0.7558, 0.3737, 0.184], ["O", 0.0488, 0.4957, 0.9452], ["O", 0.717, 0.4531, 0.4412], ["Hf", 0.8366, 0.5102, 0.2972], ["O", 0.9309, 0.3089, 0.3587], ["Hf", 0.3515, 0.6052, 0.6776], ["O", 0.2658, 0.9296, 0.9261], ["O", 0.2261, 0.9656, 0.6459], ["O", 0.7691, 0.265, 0.8142], ["Hf", 0.2121, 0.1389, 0.7447], ["O", 0.4591, 0.723, 0.5558], ["O", 0.4895, 0.8945, 0.0418], ["O", 0.918, 0.3313, 0.6152], ["Hf", 0.8791, 0.1926, 0.1984], ["O", 0.6743, 0.599, 0.2456], ["Hf", 0.9165, 0.1468, 0.7556], ["O", 0.8906, 0.6765, 0.3912], ["O", 0.0824, 0.4907, 0.4964], ["Hf", 0.3095, 0.1218, 0.3238], ["Hf", 0.272, 0.4705, 0.2577], ["O", 0.4592, 0.2157, 0.4123], ["O", 0.6116, 0.273, 0.6187], ["O", 0.4678, 0.4262, 0.2694], ["O", 0.8901, 0.0034, 0.1393], ["O", 0.511, 0.6161, 0.0071], ["Y", 0.7843, 0.8235, 0.7268], ["O", 0.0568, 0.8152, 0.1883], ["Hf", 0.5759, 0.2723, 0.2392], ["O", 0.4194, 0.1151, 0.6814], ["O", 0.06, 0.276, 0.8181], ["O", 0.0903, 0.5203, 0.2176], ["Hf", 0.7003, 0.6542, 0.0553], ["O", 0.3414, 0.6342, 0.3238], ["Hf", 0.1091, 0.3128, 0.001], ["O", 0.0626, 0.0301, 0.8372], ["O", 0.1208, 0.8029, 0.4465], ["O", 0.5998, 0.9321, 0.6597], ["O", 0.5424, 0.3465, 0.036], ["Y", 0.0856, 0.9799, 0.0542], ["O", 0.1711, 0.6707, 0.6688], ["O", 0.7893, 0.0131, 0.83], ["Y", 0.2527, 0.8122, 0.2868], ["Hf", 0.4172, 0.9085, 0.6012], ["Y", 0.6972, 0.9693, 0.0189], ["O", 0.2372, 0.2805, 0.6171], ["O", 0.7023, 0.1629, 0.1033], ["O", 0.1317, 0.1011, 0.3943], ["Hf", 0.045, 0.9698, 0.5018], ["Hf", 0.8788, 0.8285, 0.258], ["O", 0.7919, 0.108, 0.6099], ["Hf", 0.4267, 0.3033, 0.5819], ["Hf", 0.7241, 0.3256, 0.9881], ["Hf", 0.0682, 0.6417, 0.0666], ["O", 0.549, 0.0976, 0.9065], ["O", 0.0799, 0.18, 0.1365], ["Hf", 0.3918, 0.0611, 0.0141], ["O", 0.8916, 0.9489, 0.4013], ["Hf", 0.7689, 0.2744, 0.5034], ["Hf", 0.3795, 0.76, 0.9616], ["O", 0.0469, 0.7812, 0.9273], ["Y", 0.9112, 0.4607, 0.7888], ["Hf", 0.0186, 0.6595, 0.5402], ["Hf", 0.6253, 0.1105, 0.7303], ["Hf", 0.1458, 0.8395, 0.7782], ["O", 0.7189, 0.7776, 0.9106], ["O", 0.9861, 0.8567, 0.6571], ["O", 0.7195, 0.185, 0.3426], ["Hf", 0.4152, 0.4555, 0.9481], ["O", 0.8838, 0.6382, 0.1339], ["Y", 0.5312, 0.5823, 0.3956], ["O", 0.7573, 0.5069, 0.9337], ["O", 0.2667, 0.9957, 0.173], ["O", 0.2725, 0.4098, 0.0698], ["O", 0.8822, 0.6296, 0.6744], ["Hf", 0.0832, 0.2995, 0.4877], ["O", 0.3668, 0.7947, 0.7619], ["O", 0.9122, 0.287, 0.0266], ["O", 0.2301, 0.313, 0.3525], ["O", 0.4004, 0.4828, 0.5306], ["O", 0.3065, 0.5981, 0.8707], ["O", 0.4295, 0.4233, 0.7618], ["O", 0.7156, 0.8235, 0.1642], ["O", 0.0487, 0.1326, 0.6134], ["O", 0.3654, 0.9574, 0.4185], ["O", 0.2691, 0.1932, 0.9258], ["O", 0.2556, 0.709, 0.0927], ["O", 0.4369, 0.1585, 0.1733]]}, "structure_after_r2scan": {"lattice_angstrom": [[10.635, 0.22, 0.225], [0.22, 10.552, -0.106], [0.225, -0.106, 10.471]], "sites_fractional": [["O", 0.8402, 0.3646, 0.1674], ["O", 0.0578, 0.497, 0.9607], ["O", 0.7383, 0.4652, 0.4406], ["Hf", 0.8494, 0.5188, 0.2852], ["O", 0.9373, 0.2704, 0.3883], ["Hf", 0.3503, 0.6358, 0.661], ["O", 0.2558, 0.9006, 0.9344], ["O", 0.2419, 0.9586, 0.6686], ["O", 0.724, 0.248, 0.8229], ["Hf", 0.2218, 0.1462, 0.7427], ["O", 0.455, 0.7358, 0.5268], ["O", 0.4775, 0.8698, 0.0488], ["O", 0.9077, 0.3338, 0.6452], ["Hf", 0.8685, 0.166, 0.2262], ["O", 0.6753, 0.576, 0.2311], ["Hf", 0.9059, 0.1568, 0.7669], ["O", 0.8833, 0.6951, 0.3911], ["O", 0.0711, 0.4947, 0.5178], ["Hf", 0.3058, 0.1231, 0.3351], ["Hf", 0.258, 0.475, 0.2537], ["O", 0.4533, 0.2198, 0.4074], ["O", 0.6163, 0.2494, 0.6054], ["O", 0.4526, 0.4275, 0.2714], ["O", 0.88, 0.9886, 0.1144], ["O", 0.5179, 0.6041, 0.9983], ["Y", 0.7729, 0.8277, 0.7251], ["O", 0.0586, 0.8203, 0.1872], ["Hf", 0.5579, 0.2648, 0.2366], ["O", 0.4222, 0.1088, 0.6817], ["O", 0.1287, 0.313, 0.8002], ["O", 0.0707, 0.5291, 0.2329], ["Hf", 0.694, 0.6572, 0.051], ["O", 0.3131, 0.6274, 0.3502], ["Hf", 0.112, 0.3102, 0.9912], ["O", 0.0532, 0.0405, 0.8441], ["O", 0.0914, 0.8325, 0.4435], ["O", 0.6092, 0.9378, 0.6484], ["O", 0.5625, 0.3549, 0.0506], ["Y", 0.082, 0.987, 0.0542], ["O", 0.1696, 0.6959, 0.6605], ["O", 0.7801, 0.0149, 0.8258], ["Y", 0.2427, 0.8171, 0.2981], ["Hf", 0.4259, 0.9177, 0.5999], ["Y", 0.6886, 0.9697, 0.0231], ["O", 0.254, 0.2593, 0.5855], ["O", 0.7121, 0.1709, 0.1093], ["O", 0.13, 0.1003, 0.406], ["Hf", 0.9997, 0.004, 0.5013], ["Hf", 0.8717, 0.8356, 0.2475], ["O", 0.8294, 0.1036, 0.5931], ["Hf", 0.4357, 0.2998, 0.592], ["Hf", 0.7482, 0.3319, 0.9939], ["Hf", 0.07, 0.6499, 0.0718], ["O", 0.5327, 0.0758, 0.9168], ["O", 0.0391, 0.1867, 0.1246], ["Hf", 0.3774, 0.0355, 0.0238], ["O", 0.8847, 0.0003, 0.3544], ["Hf", 0.7759, 0.2886, 0.5102], ["Hf", 0.3804, 0.7415, 0.9546], ["O", 0.0416, 0.774, 0.9258], ["Y", 0.9453, 0.479, 0.7908], ["Hf", 0.0133, 0.6762, 0.5349], ["Hf", 0.6139, 0.1122, 0.746], ["Hf", 0.1172, 0.8587, 0.7759], ["O", 0.7146, 0.7842, 0.9136], ["O", 0.9705, 0.8748, 0.6539], ["O", 0.7062, 0.2152, 0.3457], ["Hf", 0.4245, 0.4347, 0.9475], ["O", 0.881, 0.6561, 0.1329], ["Y", 0.5261, 0.5786, 0.3879], ["O", 0.7747, 0.5115, 0.9363], ["O", 0.2529, 0.0007, 0.1832], ["O", 0.2751, 0.3974, 0.066], ["O", 0.8885, 0.6453, 0.6772], ["Hf", 0.0857, 0.3019, 0.5006], ["O", 0.4113, 0.7868, 0.7602], ["O", 0.928, 0.2836, 0.9204], ["O", 0.2149, 0.3176, 0.3433], ["O", 0.4373, 0.4863, 0.5638], ["O", 0.3363, 0.5762, 0.8432], ["O", 0.4374, 0.333, 0.7913], ["O", 0.7022, 0.8248, 0.1745], ["O", 0.0583, 0.1419, 0.6311], ["O", 0.3645, 0.9612, 0.4204], ["O", 0.2489, 0.1576, 0.9431], ["O", 0.2598, 0.6773, 0.0976], ["O", 0.437, 0.1426, 0.1737]]}, "run_times": ["r²SCAN and HSE06 on the channel in our DFT code, 2 runs (3 to 12 atoms): 22 to 28 s each on 16 vCPUs (AMD EPYC, Intel Xeon).", "melt, quench and vibrations of the glass with PET-MAD, 6 runs (87 atoms): 1,227 to 1,283 s each on 4 vCPUs (AMD EPYC).", "r²SCAN relaxation of the glass in our DFT code, 6 runs (87 atoms): 89 to 566 s each on 16 vCPUs (AMD EPYC, Intel Xeon).", "levels of the glass in our DFT code, once with HSE06 and twice with dielectric-dependent PBE0, 6 runs (87 atoms): 328 to 394 s each on 16 vCPUs (AMD EPYC).", "melt and quench of the film with PET-MAD, 16 runs (128 atoms): 2,084 to 2,881 s each on 4 vCPUs (AMD EPYC).", "relaxation of the sheet on the film with PET-MAD and D3, 16 runs (164 atoms): 199 to 629 s each on 4 vCPUs (AMD EPYC, Intel Xeon).", "r²SCAN+rVV10 relaxation of the stack in our DFT code, 16 runs (164 atoms): 78 to 240 s each on 16 vCPUs (AMD EPYC, Intel Xeon)."]}